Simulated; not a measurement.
{"material": "amorphous Hf₅₇Ba₄₃ oxide", "family": "amorphous high-κ oxides", "design": {"base": "Hf", "second": "Ba", "second_percent": 43, "third": null, "third_percent": 0, "fourth": null, "fourth_percent": 0, "nitrogen": 0}, "nominal_atomic_percent": {"Ba": 16.73, "Hf": 22.18, "O": 61.09}, "method": "The learned potential PET-MAD-S 1.6 cooled 6 melts of about 99 atoms (starting temperature 4300 to 4500 K) at 96 to 99 K/ps, with its pressure corrected to DFT's, to 45% of their starting temperature, and then to 300 K in a few ps. r²SCAN+rVV10 then relaxed each glass's atoms and volume at 0 K. Springs kept the hot anions from pairing. So fast a quench leaves more disorder than a real glass has, and the composition may really crystallise or unmix. VASP then calculated the cells in r²SCAN+rVV10 at one k-point, without spin. A cell counts as relaxed if no force is over 0.15 eV/Å. A learned potential proposes how the ions follow a strain or a field, and directions in which it slides are pinned. That can leave one cell's modulus a fifth too high. The moduli are Voigt's averages, an upper bound. Neighbours are counted within 1.32 times the cation's usual distance to its three nearest anions, and their means are over the cations. The mean bond length averages each kind of bond's median. The formation energy is from the elements' crystals and molecules, whose runs had their own cutoff and k-meshes, with no correction. The electrons' responses are plain r²SCAN's. The spectrum is of independent electrons on a finer mesh, with the empty bands raised by HSE06's shift. Tauc's line is fitted where α is 30,000 to 200,000 per cm, and no gap is given where it ends well below the cells' lowest transitions. The index is at 633 nm, from ε∞ in a finite field, with that spectrum's dispersion.", "check_against_measurements": {"summary": "Against measurements on dense films and bulk glasses of oxides and oxynitrides, this method's mean error, and its root-mean-square error in a change, were: density 1% low and 5% (45 cases); Young's modulus 18% low and 21% (29 cases); index 1% high and 3% (34 cases); dielectric constant κ 3% low and 37% (76 cases); Tauc gap 13% low and 23% (31 cases, and 1 with no value). Over amorphous materials of all sorts, they were 1% high and 2% for 50 bond lengths, and 1% high and 13% for 53 coordination numbers. No formation energy or thermal conductivity was compared.", "properties": {"density": {"bar": "met", "least_change_taken_as_resolved": "12%"}, "Young's modulus": {"bar": "missed, with an error in a change of 21% (23% among films), against a bar of 11% and 64% for predicting no change", "least_change_taken_as_resolved": "26%"}, "refractive index": {"bar": "missed, with an error in a change of 4.1% among films, against a bar of 3.5% and 19% for predicting no change", "least_change_taken_as_resolved": "7%"}, "dielectric constant κ": {"bar": "missed, with an error in a change of 37% (45% among films), against a bar of 15% and 90% for predicting no change", "least_change_taken_as_resolved": "57%"}, "Tauc gap": {"bar": "missed, with an error in a change of 23%, against a bar of 9% and 39% for predicting no change", "least_change_taken_as_resolved": "26%"}, "mean bond length": {"bar": "missed, with an error in a change of 2.7% among films, against a bar of 2% and 22% for predicting no change", "least_change_taken_as_resolved": "4%"}, "mean coordination number": {"bar": "missed, with an error in a change of 13% (15% among films), against a bar of 10% and 69% for predicting no change", "least_change_taken_as_resolved": "17%"}}}, "density_g_per_cm3": {"mean": 7.235, "standard_error": 0.044, "cells": 6}, "youngs_modulus_gpa": {"mean": 74.064, "standard_error": 1.753, "cells": 5}, "refractive_index": {"mean": 1.933, "standard_error": 0.008, "cells": 4}, "static_dielectric_constant": {"mean": 15.475, "standard_error": 0.511, "cells": 4}, "tauc_gap_ev": {"mean": 5.202, "standard_error": 0.042, "cells": 4}, "mean_coordination": {"mean": 6.246, "standard_error": 0.036, "cells": 6}, "mean_bond_length_angstrom": {"mean": 2.396, "standard_error": 0.006, "cells": 6}, "formation_energy_ev_per_atom": {"mean": -3.533, "standard_error": 0.006, "cells": 6}, "reuss_lower_bound_on_youngs_modulus_gpa": 65.882, "neighbours": {"Ba": {"O": {"number": 6.99, "median_distance_angstrom": 2.742}}, "Hf": {"O": {"number": 5.682, "median_distance_angstrom": 2.073}}, "O": {"Ba": {"number": 1.92, "median_distance_angstrom": 2.742}, "Hf": {"number": 2.06, "median_distance_angstrom": 2.073}}}, "spectrum": {"note": "Near and below the gap it includes the defect states that so fast a quench leaves.", "photon_energy_ev": [4.2, 4.7, 5.2, 5.7, 6.2, 6.7, 7.2, 7.7, 8.2], "epsilon_2": [0.0, 0.004, 0.055, 0.258, 0.769, 1.79, 3.031, 4.033, 4.534]}, "notes_on_the_results": {"remarks": ["Cell 3 gave no elastic constants. They came out unstable, which this method's noise can cause.", "HSE06's highest filled and lowest empty levels at Γ, which may be a defect's, lie 4.81, 4.68, 4.77, 4.67 eV apart in the cells. It puts the six levels on each side of the gap 1.03 eV further apart, on average, than r²SCAN does.", "Tauc's line is fitted to the cells' mean r²SCAN spectrum of independent electrons, raised by that much, where α is 30,000 to 200,000 cm⁻¹. α first reaches 10,000 cm⁻¹ at 5.30 eV and 100,000 cm⁻¹ at 6.20 eV.", "The cells' own indices are 1.925, 1.951, 1.940, 1.913, and those cells' mean density is 7.255 g/cm³."]}, "run_times": ["melt and quench on the learned potential PET-MAD-S 1.6 (with VASP's single points, to correct its pressure), 6 runs (98 to 100 atoms): 6,244 to 13,616 s each on 4 vCPUs (AMD EPYC, Intel Xeon).", "r²SCAN+rVV10 relaxation in VASP, 6 runs (98 to 100 atoms): 515 to 1,794 s each on 16 vCPUs (AMD EPYC).", "r²SCAN response to a field in VASP, 4 runs (98 to 100 atoms): 1,176 to 2,937 s each on 16 vCPUs (AMD EPYC, Intel Xeon).", "r²SCAN+rVV10 force constants in VASP, 4 runs (98 to 100 atoms): 730 to 902 s each on 16 vCPUs (AMD EPYC, Intel Xeon).", "r²SCAN+rVV10 elastic constants in VASP, 5 runs (98 to 100 atoms): 1,312 to 3,896 s each on 16 vCPUs (AMD EPYC, Intel Xeon).", "HSE06 levels in VASP, 4 runs (98 to 100 atoms): 269 to 463 s each on 16 vCPUs (AMD EPYC, Intel Xeon).", "r²SCAN optical spectrum in VASP, 4 runs (98 to 100 atoms): 933 to 1,722 s each on 16 vCPUs (AMD EPYC).", "r²SCAN+rVV10 elastic constants in VASP, with no result: 2,004 s on 16 vCPUs (AMD EPYC)."]}